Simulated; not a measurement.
{"formula": "CuMg2WO6", "space_group": "P2_1/c", "property": "vacancy", "of": {"defect": "Mg vacancy", "charge": 0}, "method": {"name": "r²SCAN supercell, relaxed in a fixed cell", "program": "dft", "known_error": "In 25 pure metals the vacancy's energy was 0.3 eV from the measured one on average and up to 1.1 eV off, and five vacancies other than O's in compounds with a gap were 0.2 to 1.1 eV too low; no alloy or metallic compound was checked, and of magnetic compounds only two oxides, whose O vacancies were 0.3 and 0.9 eV too high."}, "notes": ["Only the neutral defect was calculated, though in a crystal with a gap a charged one may cost less.", "The values leave out spin–orbit coupling.", "The remaining notes are on the crystal's structure and ground state.", "r²SCAN can choose the wrong magnetic order, or give one to a crystal that really has none."], "caution": "The crystal's structure or ground state is in some doubt; see the notes after the results.", "structure": {"cell": {"a": 4.986, "b": 5.105, "c": 9.578, "beta": 119.97}, "sites": [["Cu", "2a", 0, 0, 0], ["Mg", "4e", 0.2029, 0.0407, 0.7198], ["W", "2d", 0.5, 0, 0.5], ["O", "4e", 0.1464, 0.1923, 0.4634], ["O", "4e", 0.205, 0.7107, 0.3884], ["O", "4e", 0.449, 0.1223, 0.3014]], "relaxed_in": "r²SCAN", "starting_structure": "a calculated one from the Materials Project"}, "values": {"formation_energy_with_its_atom_put_in_its_element_eV": null, "element_as": null, "change_of_net_moment_muB": null}, "ground_state": {"method": "r²SCAN", "program": "dft", "energy_above_hull_meV_per_atom": 90, "magnetic_order": "antiferromagnetic"}, "notes_on_the_results": {"notes": ["Its energy isn't settled. It changes the moments of atoms over 5.1 Å away by up to 0.6 μB, so the supercell has left the crystal's magnetic state. In a supercell of 80 atoms that repeats every 10.0 Å, the calculation gave 7.10 eV for the vacancy, against hcp Mg (space group P6_3/mmc). The cell's net moment changed by 2.00 μB. A lone vacancy's energy in this crystal may be very different, so nothing here counts as a value. A learned potential (PET-OMat) gave DFT its first guess. Four further starting structures for DFT had a new bond between two of the vacancy's anions. Those gave no clearly lower form.", "The remaining notes are on the crystal's structure and ground state.", "Without a U, the gap in r²SCAN of a compound with moments on an open d shell can be several times too narrow."]}, "run_times": {"this_property": ["The learned potential PET-OMat, relaxations of a supercell with a vacancy (79 atoms, 1 defect position): 2.6 min on 16 vCPUs (AMD EPYC).", "r²SCAN relaxation in a fixed cell, 7 runs (6 k-points, spin-polarised): from 46 s (79 atoms, 10 steps) to 2.2 min (79 atoms, 12 steps) on 16 vCPUs, summing to 11 min.", "r²SCAN single point, 3 runs (spin-polarised): from 37 s (40 atoms, 48 k-points) to 74 s (79 atoms, 24 k-points) on 16 vCPUs, summing to 2.5 min.", "r²SCAN single point (40 atoms, 12 k-points, spin-polarised): 74 s on 4 vCPUs (Intel Xeon).", "Together these used 4.4 vCPU-hours.", "Its runs, timed or not, include those on the perfect crystal, but not any shared ones behind its element's energy."]}}